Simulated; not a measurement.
{"formula": "ZnSiAs2", "space_group": "I-42d", "property": "vacancy", "of": {"defect": "As vacancy", "charge": 0}, "method": {"name": "r²SCAN supercell, relaxed in a fixed cell", "program": "dft", "known_error": "In 25 pure metals the vacancy's energy was 0.3 eV from the measured one on average and up to 1.1 eV off, and five vacancies other than O's in compounds with a gap were 0.2 to 1.1 eV too low; no alloy or metallic compound was checked, and of magnetic compounds only two oxides, whose O vacancies were 0.3 and 0.9 eV too high."}, "notes": ["It is in a supercell of 64 atoms that repeats every 11.2 Å.", "In the compound the chemical potential of As is at most its element's, and wherever it is lower, the vacancy costs less by as much.", "Only the neutral defect was calculated, though in a crystal with a gap a charged one may cost less.", "The remaining notes are on the crystal's structure and ground state.", "The gap in r²SCAN is typically 20 to 30% too narrow, by our tests."], "values": {"formation_energy_with_its_atom_put_in_its_element_eV": 3.17, "the_same_with_no_atom_moved_eV": 3.58, "element_as": "black As (space group Cmce, not its usual form)", "change_of_net_moment_muB": 1.0}, "structure": {"cell": {"a": 5.606, "c": 10.926}, "sites": [["Zn", "4a", 0, 0, 0], ["Si", "4b", 0, 0, 0.5], ["As", "8d", 0.2628, 0.25, 0.125]], "relaxed_in": "r²SCAN", "starting_structure": "a calculated one from the Materials Project"}, "ground_state": {"method": "r²SCAN", "program": "dft", "energy_above_hull_meV_per_atom": 0, "magnetic_order": "none"}, "notes_on_the_results": {"notes": ["Relaxing moves the nearest atoms: 2 Si by 0.27 Å inwards on average; 2 Zn by 0.29 Å outwards on average. The only distance that shortens by 0.4 Å or more, to under 3.6 Å, is Si–Si, from 3.91 to 3.49 Å.", "The crystal's gap in r²SCAN is 1.43 eV, and the vacancy leaves 1.0 electrons in it, about 0.3 eV above the valence band, and 1.0 empty states in it, about 0.8 eV above the valence band.", "A learned potential (PET-OMat) gave DFT its first guess. It also pushed the atoms around this vacancy to look for other minima, and the lowest that it reached in that way led DFT to a higher form. Also relaxed: the same site from a pushed guess, 0.13 eV higher (its largest move is Zn's 1.33 Å and its tightest new contact is Si–Zn at 2.61 Å)."]}, "run_times": {"this_property": ["The learned potential PET-OMat, relaxations of a supercell with a vacancy (63 atoms, 1 defect position): 42 s on 16 vCPUs (AMD EPYC).", "r²SCAN relaxation in a fixed cell, 5 runs (9 k-points): from 3.2 min (63 atoms, 6 steps) to 8.9 min (63 atoms, spin-polarised, 4 steps) on 16 vCPUs, summing to 31 min.", "r²SCAN single point, 8 runs (63 atoms, spin-polarised): from 74 s to 7.8 min (both of those: 9 k-points) on 16 vCPUs, summing to 32 min.", "r²SCAN single point, 2 runs (8 atoms): 4 s (72 k-points) and 6 s (128 k-points) on 4 vCPUs (AMD EPYC).", "Together these used 17 vCPU-hours.", "Its runs, timed or not, include those on the perfect crystal, but not any shared ones behind its element's energy."]}}